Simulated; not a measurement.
{"fragment": "HCl", "formula": "HCl", "covered_by": "F*, 21 in the cell, or 13.7 a nm²", "face": "NbSi₂(10-12)", "about": "Part of a network of reactions for the thermal atomic layer deposition of NbSi2 on itself. The slab was cut from the crystal at rev-vdW-DF2's lattice (a = 4.810, c = 6.607 Å), and is 7.6 Å thick, with its lowest 52% of atoms held and Si outermost. In rev-vdW-DF2 it had the lowest surface energy, by only 1 to 3%, of 24 endings of 6 low-index faces that aren't polar, each in its smallest cell, at chemical potentials midway between those of the film's equilibria with its two neighbouring solids. In rev-vdW-DF2's tests of this slab with Cl, CO and an adatom, a finer k-mesh than the energies' moved an energy of adsorption by up to 0.006 eV (0.5%), a wider cell (where the site was the same) by 0.01 eV (1.0%), and more held layers by 0.03 eV (2.5%), where the percentages are of those energies' mean size.", "method": "Plane-wave PAW DFT in our DFT code. rev-vdW-DF2 made the structures and vibrations, from starts that learned potentials proposed, and r²SCAN+rVV10, optB88-vdW and RPBE are single points on those structures. optB88-vdW is close kin to rev-vdW-DF2, so their agreement shows little. RPBE has no dispersion, so it binds large fragments too weakly, to the slab and to each other. A star marks what is adsorbed. Energies are electronic, with no zero-point energy unless they say so. PET-MAD ran with D3 dispersion. The slab is Nb27Si60, with its lowest 45 atoms held, in a cell of 1.53 nm² by 25 Å, with a dipole correction. Its k-mesh is 2×2 shifted for structures and 3×3 shifted for energies, which are extrapolated from a Gaussian smearing of 0.2 eV. Each energy had a search for lower electronic states. rev-vdW-DF2's also tested for a magnet, and the other methods have spin only where it found one. In a bond or a structure the slab's atoms are marked (s) and the layer's (l), and z is from the slab's highest atom under the layer alone. Atoms count as bonded within 1.22 times the sum of their covalent radii plus 0.1 Å, and hollows of different stacking aren't told apart. Wavenumbers are with the slab held still, so by the reduced mass the stretch of a bond to one of its atoms is too low, by up to about half where that atom is much the lighter. The layer is held still too, so the stretch of a heavy atom's bond to one of its light atoms can be several times too low. The layer's copies are spectators, and whatever the equation names is added to them. Every structure has that same count, which stay whole on the slab but are arranged anew, and its energy is taken against the layer alone, as its own search arranged it, which needn't be the lowest way. What is added can squeeze the spectators into the rest of a small cell, which can cost more than on a wide face at this coverage. Only a metal atom that is added, bare or in a complex, may bond to spectators, and not if one of its ligands is their like. Any other bond to one counts as another species, and so as another step. Whether such a layer would form, or last at a process's temperature, isn't tested here.", "the_layer_alone_in_rev-vdW-DF2": {"copies_by_their_bonds": {"F to 1 Nb and 1 Si": 10, "F to 1 Si": 10, "F to 2 Nb": 1}, "it_rebuilds_the_face": "It moves atoms of the slab by up to about 1.6 Å."}, "known_errors": ["Against 9 binding energies of H, O and small molecules on Ru, Rh and Ir, derived from measurements, the mean absolute error was 0.33 eV (29% of the mean size) in rev-vdW-DF2, 0.49 (43%) in r²SCAN+rVV10, 0.33 (29%) in optB88-vdW and 0.29 (25%) in RPBE. In rev-vdW-DF2, all of them were too strong. RPBE's error is mostly that of NH₃ and two alkanes, which it binds too weakly or not at all. In rev-vdW-DF2, 7 differences between them of over 0.2 eV (0.61 on average) were 25% off, and 100% had the right sign. So rev-vdW-DF2 missed our pass mark (0.2 eV and 25%, with differences under 50% off and 85% right in sign). Trends between faces are barely tested. No measured case had a halogen, a precursor or a large ligand, or was on Mo or a compound.", "That check is of clean faces. Among spectators only two values were checked, water's binding among O on Ru and CO's barrier to burning among O on Rh (with 0.44 of a layer, against the measured 0.5), and the mean absolute error was 0.18 eV (20% of the mean size) in rev-vdW-DF2, 0.33 (37%) in r²SCAN+rVV10, 0.18 (21%) in optB88-vdW and 0.27 (30%) in RPBE. These are too few for a pass.", "A lower arrangement may exist. A fragment that is no step's reactant has seldom had such a start.", "Of 161 random states and tops on covered faces, a search twice as long from another seed found one lower by over 0.1 eV for 29 (18%), by 1.12 eV at most, and only a higher one for 25. It found one for 1 of the 2 that had none.", "In 14 random cases with no spin in the narrower cells, VASP's r²SCAN+rVV10 gave the saddles' heights over their two ends within 0.008 eV of this program's on average (1.0% of their mean size), and 0.04 eV at worst."], "search": "The learned potential PET-MAD relaxed 118 starts, and then 64 changes to the lowest. Some were set aside, as it broke up (7 starts); one of the slab's atoms left its site (6 starts); it bonded to a spectator (1 start); a spectator rose out of contact with the slab (1 start). Another learned potential relaxed the lowest again. DFT relaxed 5 of the proposed structures.", "reaction": "HCl(g) → HCl*", "its_energy_eV": {"covered": {"rev-vdW-DF2": -0.27, "r²SCAN+rVV10": -0.31, "optB88-vdW": -0.34, "RPBE": 0.05, "range": "0.39 eV, 161% of their mean size (0.07 eV without RPBE)", "signs": "differ, but only by RPBE's"}, "clean": {"rev-vdW-DF2": -0.23, "r²SCAN+rVV10": -0.23, "optB88-vdW": -0.27, "RPBE": 0.02}}, "rise_from_the_clean_face_eV": {"rev-vdW-DF2": -0.04, "r²SCAN+rVV10": -0.08, "optB88-vdW": -0.07, "RPBE": 0.03, "range": "0.11 eV, of values near zero (0.04 eV without RPBE)", "signs": "too near zero to tell"}, "in_rev-vdW-DF2": {"bonded": "it lies clear of the slab", "bonded_on_the_clean_face": "no bond to the slab", "bonds_to_the_slab_Å": "none, and the nearest contact is 3.58 Å", "own_bonds_Å": {"Cl1–H2": 1.3}, "bader_charge_e": 0.02, "bader_charges_e": {"Cl1": -0.28, "H2": 0.31}, "work_function_eV": {"the_layer_alone": 6.45, "with_it": 6.45}, "wavenumbers_cm-1": "33 56 62 156 273 2804", "to_the_nearest_spectators_Å": ["H2–F(l) 2.30", "Cl1–F(l) 3.23", "Cl1–F(l) 3.37"], "structure_Å": "Cl1 0.00 0.00 2.05; H2 -1.27 -0.19 1.88; F(l) -3.22 -0.54 0.71; F(l) 0.61 1.98 -0.42; F(l) 0.39 -2.69 0.06"}, "notes_on_the_results": {"doubts": ["HCl*, with the layer, moves an atom of the slab by about 1.57 Å, so it doesn't simply lie on the face as that was cut."]}, "run_times": ["a search for a fragment's layers with the learned potential PET-MAD (123 atoms): 4,929 s on 16 vCPUs (AMD EPYC).", "anneals by molecular dynamics, and relaxations with a learned potential, and not DFT (108 atoms): 101 s on one shared H100.", "relaxations with a learned potential, and not DFT, 2 runs (108 to 110 atoms): 2 to 3 s each on one shared H100.", "rev-vdW-DF2 relaxation of a slab in our DFT code, 9 runs (108 to 110 atoms): 98 to 245 s each on 16 vCPUs (AMD EPYC, Intel Xeon).", "rev-vdW-DF2 single point on a slab in our DFT code, with a search for lower electronic states, 4 runs (108 to 110 atoms): 53 to 437 s each on 16 vCPUs (AMD EPYC, Intel Xeon).", "a search for a fragment's poses with the learned potential PET-MAD (89 atoms): 146 s on 16 vCPUs (AMD EPYC).", "a search for a fragment's poses among spectators with the learned potential PET-MAD (110 atoms): 1,006 s on 16 vCPUs (AMD EPYC).", "r²SCAN+rVV10 single point on a slab in our DFT code, with a search for lower electronic states, 2 runs (108 to 110 atoms): 175 to 320 s each on 16 vCPUs (AMD EPYC, Intel Xeon).", "optB88-vdW single point on a slab in our DFT code, with a search for lower electronic states, 2 runs (108 to 110 atoms): 86 to 94 s each on 16 vCPUs (AMD EPYC, Intel Xeon).", "RPBE single point on a slab in our DFT code, with a search for lower electronic states, 2 runs (108 to 110 atoms): 39 to 124 s each on 16 vCPUs (AMD EPYC, Intel Xeon).", "rev-vdW-DF2 force constants of an adsorbate by finite differences in our DFT code (110 atoms): 202 s on 16 vCPUs (AMD EPYC)."]}